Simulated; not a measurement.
{"formula": "Sc3RhGa3Ge2", "space_group": "P-62m", "property": "surface energy and work function", "of": {"face": "(0 0 0 1)", "terminations": ["Sc3Rh, with Ga3Ge2 at 2.02 Å beneath it as cut", "Ga3Ge2, with Sc3Rh at 2.02 Å beneath it as cut"]}, "method": {"name": "r²SCAN on a slab", "program": "dft", "known_error": "In our r²SCAN tests, work functions were 0.2 eV too low on average and up to 0.7 (37 faces of 16 crystals), and five elements' mean surface energies within 21% of measurement; compounds' are untested."}, "notes": ["The surface stress is rough: in our test on one face of a metal, it went from 0.8 to 1.9 N/m with the mesh and the thickness.", "The cut breaks 23.5 Sc–Ga (3.07 to 3.13 Å), 15.6 Sc–Ge (2.85 Å) and 7.8 Rh–Ga (2.58 Å) bonds per nm², for the two new faces together.", "The slab's two sides differ, so its energy and stress are their means, and any pair of numbers is in the order of the terminations.", "The slab is bare and stoichiometric. A learned potential (PET-OMat) chose its cut and starting positions, from which r²SCAN relaxed it, with its middle held. A reconstruction may have been missed, and no other thickness was tried."], "values": {"mean_surface_energy_J_per_m2": 1.96, "work_function_eV": [3.96, 4.98], "mean_tensile_surface_stress_averaged_over_directions_N_per_m": 1.6, "outer_atoms_move_out_from_slab_middle_A": [{"Sc": -0.06, "Rh": -0.1}, {"Ga": -0.08, "Ge": 0.21}]}, "structure": {"cell": {"a": 6.655, "c": 4.04}, "sites": [["Sc", "3f", 0.4129, 0, 0], ["Rh", "1a", 0, 0, 0], ["Ga", "3g", 0.76, 0, 0.5], ["Ge", "2d", "1/3", "2/3", 0.5]], "relaxed_in": "r²SCAN", "starting_structure": "a calculated one from the Open Quantum Materials Database", "slab": {"atoms": 27, "thickness_A": 12.1, "surface_cell": {"a": 6.65, "b": 6.65, "gamma": 120.0}}}, "ground_state": {"method": "r²SCAN", "program": "dft", "energy_above_hull_meV_per_atom": 0, "magnetic_order": "none"}, "run_times": {"this_property": ["The learned potential PET-OMat, first guess at the structure, which DFT may not use (9 atoms): 7 s on 4 vCPUs (Intel Xeon).", "The learned potential PET-OMat, screening and relaxations of candidate slabs, 3 runs (at most 112 atoms): from 36 s (1 face) to 4.3 min (11 faces) on 16 vCPUs (AMD EPYC), summing to 6.0 min.", "r²SCAN relaxation in a fixed cell, 3 runs (cell with vacuum): from 38 s (27 atoms, 36 k-points, 6 steps) to 70 s (36 atoms, 36 k-points, 5 steps) on 16 vCPUs (Intel Xeon), summing to 2.8 min.", "r²SCAN single point, 3 runs (cell with vacuum): from 30 s (27 atoms, 81 k-points) to 73 s (36 atoms, 70 k-points) on 16 vCPUs (Intel Xeon), summing to 2.9 min.", "r²SCAN single point, 3 runs (9 atoms): from 67 s (1,377 k-points) to 3.9 min (1,512 k-points) on 4 vCPUs (Intel Xeon), summing to 7.3 min.", "Together these used 3.6 vCPU-hours.", "These runs were for 3 cuts of its faces together."]}}